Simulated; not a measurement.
{"formula": "CsFe2SnCl8", "space_group": "C2/m", "property": "orbital make-up of the electronic states", "method": {"name": "r²SCAN+U+rVV10 (U = 2.5 eV on Fe), with Löwdin's projections of the states", "program": "our DFT code", "known_error": "In our tests on eleven compounds of Cr to Ni, VASP's U, which acts on other orbitals than our DFT code's, gave the d states 1 to 9 points more of the valence edge, in one made the lowest empty state another band's, and moved the d states' centre up by up to 0.4 eV and the anion's p down by up to 0.6 in the five where those were compared, while another choice of orbitals often changes a share by 10 to 60% of itself."}, "notes": ["Our DFT code projects the states on free atoms' orbitals, made orthogonal by Löwdin's method, and our own script averages over energy, so counts and shares are approximate.", "A shell's centre is the mean energy of the middle 80% of its filled states, over all its element's atoms, and its marks are the means around their 10% and 90% points. Its count includes its share of the bonds, so a formally empty shell has one too.", "Energies are from the Fermi level, and states are counted down to −12 eV, or −17 for Cs 5p, Sn 5s, Sn 5p and Cl 3p. A shell may have gaps between its marks, so its centre is a mean and needn't be a level. Weight in a distant band can pull a mark far out, and the centre too.", "The U lowers the filled states of the shell that it acts on and raises the empty ones, so these figures depend on its size.", "Densities of states are of both spins, and are converged to about 5%, except beside narrow peaks and in dips. Those at the Fermi level are averaged over about 0.1 eV, so beside a steep edge they take in its tail.", "The empty d shell of Cs isn't projected on, though those of Ca, Sr and Ba are. So the other atoms' figures take in part of that weight, and can read up to about a fifth higher than they would beside one of those three.", "The rest of the states lies in shells that aren't named, such as most elements' outer s, or in no orbital, as between the atoms. Most metals' empty p shells aren't projected on, so their neighbours' counts and shares take in part of that weight.", "These states are calculated without spin–orbit coupling, which would split Cs 5p and Sn 5p.", "The remaining notes are on the crystal's structure and ground state.", "r²SCAN+U+rVV10 can choose the wrong magnetic order, or give one to a crystal that really has none."], "caution": "The crystal's structure or ground state is in some doubt; see the notes after the results.", "structure": {"cell": {"a": 12.536, "b": 6.973, "c": 8.562, "beta": 111.39}, "sites": [["Cs", "2a", 0, 0, 0], ["Fe", "4i", 0.2186, 0, 0.6783], ["Sn", "2d", 0, 0.5, 0.5], ["Cl", "4i", 0.1594, 0, 0.4017], ["Cl", "4i", 0.4118, 0, 0.7757], ["Cl", "8j", 0.1456, 0.2568, 0.7673]], "relaxed_in": "r²SCAN+U+rVV10 (U = 2.5 eV on Fe)", "starting_structure": "a calculated one from the Alexandria database"}, "values": {"filled_shells": {"Cs 5p": {"electrons_per_atom": 6.0, "centre_eV": -7.58, "lower_mark_eV": -7.7, "upper_mark_eV": -7.1}, "Fe 3d": {"electrons_per_atom": 6.0, "centre_eV": -5.53, "lower_mark_eV": -6.7, "upper_mark_eV": -1.6}, "Sn 5s": {"electrons_per_atom": 2.0, "centre_eV": -5.66, "lower_mark_eV": -7.6, "upper_mark_eV": -1.4}, "Sn 5p": {"electrons_per_atom": 1.2, "centre_eV": null, "lower_mark_eV": null, "upper_mark_eV": -3.0}, "Cl 3p": {"electrons_per_atom": 5.6, "centre_eV": -3.13, "lower_mark_eV": -5.0, "upper_mark_eV": -1.9}}, "states_at_the_fermi_level_per_eV_per_atom": 0.67, "mean_states_per_eV_per_atom_in_ranges_from_the_fermi_level": {"−1.5 to 0 eV": 0.14, "−0.3 to 0 eV": 0.28, "0 to 0.3 eV": 0.27, "0 to 1.5 eV": 0.054}, "shares_at_the_fermi_level_percent": {"Fe 3d": 78, "Cl 3p": 19, "Sn 5p": 1, "the rest": 1}, "states_at_the_fermi_level_per_eV_per_atom_of_its_element": {"Fe 3d": 3.13, "Sn 5s": 0.039, "Sn 5p": 0.083, "Cl 3p": 0.19}}, "ground_state": {"method": "r²SCAN+U+rVV10", "program": "our DFT code", "energy_above_hull_meV_per_atom": 163, "magnetic_order": "ferromagnetic", "kind_of_order_is_decided_in_this_method": false}, "notes_on_the_results": {"notes": ["Part of Sn 5p lies far down, among the s bands, which pull its lower mark down to −15.7 eV, and can pull its centre too, which comes out at −5.53 eV, so neither is given as a value.", "Within 1.5 eV of the Fermi level the density of states, per eV and atom and averaged over about 0.1 eV, is highest (0.67) at the Fermi level. It stays above half of that from −0.13 to +0.13 eV. Unaveraged, it is under 0.002, as in a gap or a very light band, from about +0.13 to +1.53 eV.", "The remaining notes are on the crystal's structure and ground state.", "The magnetic order is undecided, since the lowest states are too close to rank with confidence.", "The electrons with a U may settle in several states, and this is the lowest that a search found in this cell.", "The ground state's Fermi level lies about 0.2 eV above a gap of about 1.0 eV, with 1 electron between them for every 12 atoms, and about 0.1 eV below a gap of about 1.4 eV, with 1 hole between them for every 12 atoms.", "The crystal comes out as a metal with its U, which suits insulators: a U favours moments, and an order of charges or orbitals that would open a gap can be missed."]}, "run_times": {"this_property": ["Our DFT code, r²SCAN+U+rVV10 single point with density of states (12 atoms, 180 k-points, 1,089-point k-mesh for the density of states, spin-polarised): 2.0 min on 16 vCPUs (Intel Xeon)."]}}